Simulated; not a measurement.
{"formula": "Ti3Ru4Sn", "space_group": "Pmmm", "property": "Mössbauer parameters", "of": {"nucleus": "119Sn"}, "method": {"name": "r²SCAN", "program": "dft", "known_error": "In our tests its isomer shifts missed 27 measured ones by 0.12 mm/s on average, and its splittings were typically a quarter off, and too large for tin(II)."}, "notes": ["The parameters are for atoms at rest. Velocities are for the γ ray of 23.87 keV. The splitting has the sign of eQVzz, for the excited level's tabulated quadrupole moment Q of −132 mb (Stone, IAEA, INDC(NDS)-0833, 2021).", "The isomer shift is against CaSnO₃ or SnO₂, from the density at the nucleus by a straight line that is fitted to the measured shifts of 27 sites. How well it ranks similar crystals hasn't been tested.", "Spin–orbit coupling is left out, which can move the gradients at and beside Sn. In our tests it moved some heavy elements' by next to nothing, and Bi's in Bi₂Se₃ by over half.", "Where the asymmetry is near 1, the signs and Vzz's axis say little."], "structure": {"cell": {"a": 3.116, "b": 4.369, "c": 8.757}, "sites": [["Ti", "1a", 0, 0, 0], ["Ti", "2r", 0, 0.5, 0.2482], ["Ru", "1f", 0.5, 0.5, 0], ["Ru", "1h", 0.5, 0.5, 0.5], ["Ru", "2s", 0.5, 0, 0.2407], ["Sn", "1c", 0, 0, 0.5]], "relaxed_in": "r²SCAN", "starting_structure": "a calculated one from the Alexandria database"}, "values": {"sites": {"Sn": {"isomer_shift_mm_per_s": 1.22, "quadrupole_splitting_mm_per_s": 0.83, "Vzz_1e21_V_per_m2": 8.7, "asymmetry": 1.0}}}, "ground_state": {"method": "r²SCAN", "program": "dft", "energy_above_hull_meV_per_atom": 46, "magnetic_order": "none"}, "notes_on_the_results": {"notes": ["At Sn the asymmetry is so near 1 that the quadrupole splitting and Vzz have no sign.", "By Löwdin's projections, Sn's valence shell holds 1.22 s and 2.89 p electrons, of which the p orbital along the axis of Vzz holds 0.84 electrons, and the two across it 1.02 each on average. These counts move charge from anions to cations, so they compare only between sites with like neighbours, and to about 0.03 electron. In our tests an imbalance of under 0.2 electron followed the gradient poorly. In a few test crystals an s electron was worth about +3.6 mm/s of shift, and a p electron −0.4."]}, "run_times": {"this_property": ["r²SCAN single point with electric field gradients, 2 runs (8 atoms): 13 s (1,584 k-points) and 26 s (3,328 k-points) on 16 vCPUs (AMD EPYC).", "r²SCAN single point (8 atoms, 704 k-points): 26 s on 4 vCPUs (AMD EPYC).", "Together these used 12 vCPU-minutes."]}}